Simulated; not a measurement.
{"formula": "SrCa5O6", "space_group": "C2/m", "property": "spin–orbit splittings at the band edges", "method": {"name": "r²SCAN with spin–orbit coupling", "program": "dft", "known_error": "In our tests on 11 semiconductors with no atom heavier than tellurium, r²SCAN's split-off energies were typically 5% under the measured ones (in Carrier and Wei, arXiv:cond-mat/0403409), while its gaps are usually too narrow, and its spin splittings have had only one test against measurement (Sakano et al., arXiv:1205.3005)."}, "notes": ["The bands, and so the gap, were made self-consistent with spin–orbit coupling, with no atom moved.", "The crystal has an inversion, which with time reversal keeps every level twofold, so no band's spins are split.", "Coordinates of k are in the reciprocal axes of the conventional cell.", "The remaining notes are on the crystal's structure and ground state.", "The gap in r²SCAN is typically 20 to 30% too narrow, by our tests."], "structure": {"cell": {"a": 5.954, "b": 10.314, "c": 5.949, "beta": 109.48}, "sites": [["Sr", "2a", 0, 0, 0], ["Ca", "2d", 0, 0.5, 0.5], ["Ca", "4g", 0, 0.3334, 0], ["Ca", "4h", 0, 0.1683, 0.5], ["O", "4i", 0.2582, 0, 0.7434], ["O", "8j", 0.2433, 0.3281, 0.7462]], "relaxed_in": "r²SCAN", "starting_structure": "a calculated one from the Alexandria database"}, "values": {"r²SCAN_gap_without_the_coupling_eV": 4.1, "r²SCAN_gap_with_the_coupling_eV": 4.09, "valence_top_at": "Γ", "conduction_bottom_at": "zone-boundary point k = (0, 1, 0)", "valence_spin_splitting_meV": 0, "valence_spin_splitting_coefficient_α_eV_Å": 0, "conduction_spin_splitting_meV": 0, "conduction_spin_splitting_coefficient_α_eV_Å": 0}, "ground_state": {"method": "r²SCAN", "program": "dft", "energy_above_hull_meV_per_atom": 19, "magnetic_order": "none"}, "notes_on_the_results": {"notes": ["Without the coupling, the valence edge at Γ has three levels within 5.3 meV. With it, the second pair of levels there lies 3.4 meV lower than the first, and the third 47 meV lower. The closest fit to one threefold level has a split-off energy of 45 meV. That doesn't count as a value, since unrelated levels can fit so small an energy by chance.", "Without the coupling, the conduction edge isn't a threefold level that lies clear of the other bands, so it gets no split-off energy."]}, "run_times": {"this_property": ["r²SCAN+SOC single point with band energies (12 atoms, 60 k-points, with a search for the band edges): 1.7 min on 16 vCPUs (AMD EPYC)."]}}